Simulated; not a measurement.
{"formula": "LuNi2Si2", "space_group": "I4/mmm", "property": "electric field gradients and quadrupole couplings", "method": {"name": "r²SCAN", "program": "our DFT code", "known_error": "In our tests on 74 crystals, 83 quadrupole couplings of various elements lay typically 10% from the measured ones, and within 25% four times in five, though small ones can be far off."}, "notes": ["The gradients are for atoms at rest. Vzz is the tensor's principal value of largest size. A coupling is the size of eQVzz/h, for the isotope's tabulated quadrupole moment Q (Stone, IAEA, INDC(NDS)-0833, 2021).", "Spin–orbit coupling is left out, which can move the gradients at and beside Lu. In our tests it moved some heavy elements' by next to nothing, and Bi's in Bi₂Se₃ by over half.", "The gradient at Ni is less sure than the known error says. In our repeats of gradients over 0.3 × 10²¹ V/m² that passed our other checks, our DFT code's and VASP's sizes differed by over a quarter at 17 of 48 sites of Ni and 12 of 44 of Ir, against 4% of all others."], "caution": "Some of these results are doubtful; see the notes after them.", "values": {"sites": {"Lu": {"Vzz_1e21_V_per_m2": -1.55, "asymmetry": 0.0, "Vzz_axis": "along c", "isotope": "175Lu", "quadrupole_coupling_size_MHz": 130, "highest_NQR_line_MHz": 27.9}, "Ni": {"Vzz_1e21_V_per_m2": 0.27, "asymmetry": 0.0, "isotope": "61Ni", "quadrupole_coupling_size_MHz": 1.05, "highest_NQR_line_MHz": 0.523}, "Si": {"Vzz_1e21_V_per_m2": 1.63, "asymmetry": 0.0}}}, "structure": {"cell": {"a": 3.884, "c": 9.451}, "sites": [["Lu", "2a", 0, 0, 0], ["Ni", "4d", 0, 0.5, 0.25], ["Si", "4e", 0, 0, 0.3747]], "relaxed_in": "r²SCAN", "starting_structure": "a calculated one from the Materials Project"}, "ground_state": {"method": "r²SCAN", "program": "our DFT code", "energy_above_hull_meV_per_atom": 0, "magnetic_order": "none"}, "notes_on_the_results": {"notes": ["At Ni and Si, a coarser mesh of k-points may change the gradient by up to a quarter, or by 0.04 × 10²¹ V/m² where it is small."]}, "run_times": {"this_property": ["Our DFT code, r²SCAN single point with electric field gradients, 2 runs (5 atoms): 18 s (3,087 k-points) and 39 s (5,400 k-points) on 4 vCPUs (AMD EPYC)."]}}